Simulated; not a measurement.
{"material": "amorphous SiO₂/largely crystalline HfO₂ with an oxide layer of 50% Pr and 50% Ti, at 3.6×10¹⁴ cations/cm²", "family": "thinner and thicker dipole layers between amorphous silica and largely crystalline hafnia", "design": {"dopant": "Pr", "codopant": "Ti", "share": 50, "cations": 4}, "added_cations_1e14_per_cm2": {"Pr": 1.81, "Ti": 1.81}, "method": "Learned potentials made this structure. NEP89 quenched the two films, and PET-MAD relaxed them, and then, with every mass set to 25 u, melted the middle of the stack at 5000 K, held it at 3200 K for 4.5 ps, cooled it to 1400 K in 9 ps and then to 100 K, and relaxed it. r²SCAN in our DFT code at 500 eV (PAW, Γ point, dipole correction) then relaxed it for up to 12 steps, towards 0.12 eV/Å. Atoms tagged 0 stayed where the potentials put them, and those tagged 2 moved as one body. The undoped stacks' and crystalline oxides' values were calculated beforehand in our DFT code, with the same PAW files. A threshold shift is the vacuum step of a blank, which is the same stack with a layer of HfO₂, less this stack's. The learned potential is poor for open 4f shells, so it melted La in place of Pr, and only the DFT relaxation tells the two apart. There Pr is trivalent, with its 4f electrons held in the core, so their levels are left out of the gap. The blank's layer has as many cations as this one. What HSE06 adds to the blank is taken from a blank with eight. No cell was tested for whether bonds still join the silica to the hafnia.", "check_against_measurements": "At this dose the method failed its check. With La, Al and Y, mean shifts from the blank were 0.165 V off, where predicting no shift gives 0.166, though the three came out in the measured order. From the stack with no layer, which wasn't the check's zero, they were 0.05 V off. The measured values were interpolated or scaled from other doses, and the other elements and quantities are unchecked at this one. No measured shift was compared for Pr. Measured with Ti alone, in other stacks: about +0.25 V for 1 nm of its oxide (Maeng et al., Applied Physics Letters 96, 082905, 2010).", "limits": "There is no silicon channel, gate metal or fixed charge, and the layer was put at the interface by hand. The potentials have no explicit long-range electrostatics. PET-MAD's energies favour large dipoles more than r²SCAN's do, so it probably exaggerates differences between layers. The slab's free faces can set its gap. The melt's height is fixed by an assumed volume for each oxide, which the added thickness mostly repeats.", "note": "This is one small glass. Its step scatters from glass to glass by 0.6 to 1.2 V, depending on the layer, so only the mean of many is a prediction. A state's shares are as our DFT code divides it among the atoms, and another division would give other shares.", "caution": "Some of these results are doubtful; see the notes after them.", "zero_of_the_shifts": "The blank only adds HfO₂ to HfO₂, which should shift nothing, yet its vacuum step lies 0.21 ± 0.05 V from that of the stack with no layer, for an unknown cause. So the zero of these shifts is unsure by about that much, and those from the blank were mostly more negative than the measured ones.", "threshold_shift_of_all_cells_V": {"mean": -0.266, "standard_error": 0.067, "cells": 128, "mean_from_the_stack_with_no_layer": -0.053}, "r2SCAN": {"vacuum_step_hafnia_less_silica_eV": -0.799, "slab_gap_eV": 3.134, "highest_filled_state_shares": {"O": 0.95, "Si": 0.0, "Hf": 0.05, "Ti": 0.0, "Pr": 0.0}, "lowest_empty_state_shares": {"O": 0.21, "Si": 0.01, "Hf": 0.02, "Ti": 0.75, "Pr": 0.0}, "threshold_shift_V": -0.118, "largest_force_left_eV_per_angstrom": 0.081, "dopants": {"Pr": {"effective_coordination_number": 5.8, "oxygen_bond_angstrom": 2.469, "share_of_its_oxygens_on_Si": 0.67, "share_of_its_oxygens_on_Hf": 0.75}, "Ti": {"effective_coordination_number": 4.18, "oxygen_bond_angstrom": 1.846, "share_of_its_oxygens_on_Si": 0.38, "share_of_its_oxygens_on_Hf": 0.62}}, "Si_O_Si_bridges": 42, "oxygens_on_one_Si": 12, "O_O_bonds": 0}, "structure_from_the_learned_potentials": {"cell_angstrom": [10.5, 10.5, 28.0], "elements": "O Si O O O O O O Si Si O O O Si O O O Si O O Si O O O Si Si O Si Si Si Si O O O O O O Si Si O Si O Si O O O O O Si Si O O O Si O O O Si O O Si O Si O O Si Si O O O O O Hf O O O Hf O O O O O O O O O Hf O Hf O O O O O O O Hf O O O O O Hf O Hf O O O Hf O Hf Hf Hf O O O Hf O Hf Hf O O O Hf Hf O Hf O Hf O O Hf O O O Hf O Hf Hf Hf O Hf O O Ti O O Pr O O Pr Ti O O O", "tags": "11000011000111110101000110110001100010001001010111000100100101010110100021211122221122221212212211122111121222221212111121122122212211111212211111111111111", "positions_angstrom": [[8.619, 4.361, 12.467], [0.769, 1.136, 9.36], [7.84, 9.416, 5.782], [8.157, 5.403, 7.571], [1.144, 0.239, 6.029], [3.814, 4.537, 5.769], [6.314, 8.687, 10.292], [6.476, 0.827, 9.916], [5.002, 1.686, 6.304], [2.759, 5.348, 6.732], [5.724, 2.92, 5.558], [3.818, 1.109, 11.593], [4.13, 9.916, 9.729], [3.071, 10.279, 10.89], [7.571, 7.013, 11.472], [4.928, 7.52, 12.151], [7.448, 3.324, 9.08], [9.67, 5.109, 11.529], [1.737, 1.59, 8.151], [2.799, 9.502, 12.255], [8.158, 5.497, 5.944], [0.932, 2.723, 5.831], [3.029, 6.828, 6.15], [9.278, 4.988, 9.945], [8.943, 7.904, 11.638], [9.995, 9.21, 8.834], [9.586, 8.627, 10.293], [1.372, 3.132, 11.504], [6.322, 9.556, 6.348], [4.019, 7.942, 6.766], [8.679, 4.283, 8.622], [5.474, 6.006, 10.072], [10.012, 6.677, 11.926], [1.177, 5.092, 6.631], [6.14, 9.698, 7.966], [0.122, 8.522, 5.786], [1.076, 2.049, 15.89], [4.744, 5.787, 8.628], [5.435, 4.437, 6.013], [9.903, 0.354, 8.884], [6.032, 7.263, 11.008], [5.652, 0.36, 5.688], [0.051, 3.935, 6.409], [1.079, 5.198, 17.074], [9.838, 3.474, 7.803], [5.277, 3.036, 10.347], [8.956, 8.503, 7.822], [1.636, 0.098, 10.26], [0.964, 0.393, 15.79], [6.207, 2.292, 9.234], [4.578, 7.365, 8.203], [5.369, 8.294, 5.934], [9.338, 4.465, 5.455], [4.834, 8.019, 13.728], [8.583, 6.984, 5.544], [2.973, 9.179, 6.675], [0.499, 2.362, 10.375], [1.333, 9.26, 6.632], [5.412, 1.902, 7.85], [2.894, 3.468, 11.059], [9.041, 8.372, 6.2], [4.947, 9.708, 13.933], [1.845, 1.586, 6.531], [9.087, 8.858, 12.918], [5.596, 4.886, 7.575], [4.242, 2.724, 11.524], [5.75, 9.928, 9.483], [3.397, 1.702, 6.122], [10.11, 10.129, 15.53], [3.217, 5.222, 8.315], [0.969, 8.95, 8.189], [6.674, 5.241, 5.314], [6.525, 7.645, 22.259], [1.497, 2.326, 12.935], [10.481, 5.907, 22.633], [3.175, 7.608, 17.253], [10.005, 6.631, 17.005], [6.527, 9.336, 18.98], [2.423, 9.403, 22.68], [5.228, 9.394, 22.629], [2.742, 4.148, 20.856], [0.022, 4.158, 20.67], [4.371, 1.909, 18.68], [1.71, 2.701, 18.748], [2.424, 5.897, 22.674], [7.998, 0.648, 20.868], [6.524, 0.646, 22.256], [7.67, 9.399, 22.686], [0.303, 4.087, 18.605], [0.029, 0.65, 20.673], [0.274, 8.167, 17.964], [10.474, 2.41, 22.624], [2.748, 0.648, 20.865], [9.566, 5.756, 18.815], [5.279, 7.64, 20.671], [8.0, 7.653, 20.875], [3.65, 0.66, 13.731], [3.878, 1.816, 15.388], [6.016, 8.132, 16.691], [5.271, 4.144, 20.663], [2.418, 2.402, 22.675], [1.881, 0.064, 17.154], [5.288, 7.768, 18.471], [2.689, 4.434, 14.634], [2.91, 2.142, 17.369], [0.03, 7.664, 20.68], [8.398, 4.832, 16.144], [7.994, 4.154, 20.863], [3.862, 5.897, 21.146], [7.665, 2.399, 22.674], [9.112, 5.903, 21.159], [1.274, 4.151, 22.253], [2.686, 6.168, 15.893], [5.277, 0.641, 20.668], [8.185, 2.416, 14.948], [5.227, 5.89, 22.625], [6.713, 6.274, 15.916], [4.626, 2.796, 13.095], [2.071, 8.856, 18.208], [6.126, 0.75, 18.749], [5.223, 2.398, 22.622], [1.97, 10.438, 14.566], [6.292, 7.57, 14.289], [1.28, 7.653, 22.263], [1.275, 0.652, 22.258], [8.485, 7.456, 15.984], [3.864, 9.398, 21.152], [7.67, 5.896, 22.684], [9.108, 2.403, 21.15], [6.017, 3.519, 16.622], [10.48, 9.411, 22.644], [3.858, 2.398, 21.145], [3.851, 9.323, 19.068], [6.842, 2.678, 18.863], [3.621, 3.981, 17.086], [4.772, 3.817, 15.05], [0.921, 7.104, 15.393], [6.52, 4.147, 22.251], [7.862, 2.729, 17.005], [9.116, 9.403, 21.164], [2.748, 7.65, 20.868], [5.272, 4.292, 18.443], [10.316, 4.295, 14.449], [4.152, 5.902, 19.098], [1.217, 3.354, 14.497], [4.695, 5.76, 15.683], [9.447, 2.776, 18.232], [7.664, 9.475, 15.325], [6.406, 5.902, 17.974], [0.675, 4.535, 11.746], [0.954, 8.421, 13.596], [8.332, 4.066, 14.33], [6.545, 4.696, 14.335], [3.369, 7.529, 14.297], [7.169, 0.796, 16.991]]}, "structure_after_r2SCAN": {"cell_angstrom": [10.5, 10.5, 28.0], "elements": "O Si O O O O O O Si Si O O O Si O O O Si O O Si O O O Si Si O Si Si Si Si O O O O O O Si Si O Si O Si O O O O O Si Si O O O Si O O O Si O O Si O Si O O Si Si O O O O O Hf O O O Hf O O O O O O O O O Hf O Hf O O O O O O O Hf O O O O O Hf O Hf O O O Hf O Hf Hf Hf O O O Hf O Hf Hf O O O Hf Hf O Hf O Hf O O Hf O O O Hf O Hf Hf Hf O Hf O O Ti O O Pr O O Pr Ti O O O", "tags": "11000011000111110101000110110001100010001001010111000100100101010110100021211122221122221212212211122111121222221212111121122122212211111212211111111111111", "positions_angstrom": [[8.71, 4.273, 12.355], [0.771, 1.127, 9.365], [7.84, 9.416, 5.782], [8.157, 5.403, 7.571], [1.144, 0.239, 6.029], [3.814, 4.537, 5.769], [6.323, 8.68, 10.299], [6.484, 0.807, 9.909], [5.002, 1.686, 6.304], [2.759, 5.348, 6.732], [5.724, 2.92, 5.558], [3.853, 1.006, 11.542], [4.125, 9.873, 9.661], [3.075, 10.204, 10.841], [7.617, 6.97, 11.398], [4.95, 7.413, 12.08], [7.448, 3.324, 9.08], [9.748, 5.092, 11.47], [1.737, 1.59, 8.151], [2.839, 9.38, 12.181], [8.158, 5.497, 5.944], [0.932, 2.723, 5.831], [3.029, 6.828, 6.15], [9.316, 5.027, 9.896], [8.966, 7.864, 11.607], [9.995, 9.21, 8.834], [9.617, 8.618, 10.291], [1.387, 3.099, 11.504], [6.322, 9.556, 6.348], [4.019, 7.942, 6.766], [8.679, 4.283, 8.622], [5.529, 5.971, 10.028], [10.051, 6.66, 11.906], [1.177, 5.092, 6.631], [6.14, 9.698, 7.966], [0.122, 8.522, 5.786], [1.205, 1.812, 15.837], [4.744, 5.787, 8.628], [5.435, 4.437, 6.013], [9.903, 0.354, 8.884], [6.076, 7.22, 10.959], [5.652, 0.36, 5.688], [0.051, 3.935, 6.409], [1.205, 4.904, 16.798], [9.838, 3.474, 7.803], [5.283, 3.006, 10.332], [8.956, 8.503, 7.822], [1.64, 0.074, 10.242], [1.132, 0.159, 15.748], [6.219, 2.276, 9.23], [4.578, 7.365, 8.203], [5.369, 8.294, 5.934], [9.338, 4.465, 5.455], [4.962, 7.873, 13.658], [8.583, 6.984, 5.544], [2.973, 9.179, 6.675], [0.486, 2.34, 10.38], [1.333, 9.26, 6.632], [5.412, 1.902, 7.85], [2.914, 3.366, 11.037], [9.041, 8.372, 6.2], [5.14, 9.551, 13.841], [1.845, 1.586, 6.531], [9.072, 8.809, 12.899], [5.596, 4.886, 7.575], [4.257, 2.622, 11.495], [5.75, 9.91, 9.481], [3.397, 1.702, 6.122], [10.307, 9.873, 15.352], [3.217, 5.222, 8.315], [0.969, 8.95, 8.189], [6.674, 5.241, 5.314], [6.814, 7.392, 22.047], [1.491, 2.273, 12.914], [10.77, 5.653, 22.421], [3.193, 7.34, 17.212], [10.157, 6.402, 16.788], [6.826, 9.058, 18.773], [2.712, 9.149, 22.468], [5.517, 9.141, 22.417], [3.031, 3.894, 20.644], [0.311, 3.905, 20.458], [4.527, 1.757, 18.636], [1.863, 2.483, 18.626], [2.713, 5.643, 22.462], [8.286, 0.395, 20.656], [6.812, 0.392, 22.044], [7.958, 9.146, 22.474], [0.459, 3.844, 18.375], [0.317, 0.396, 20.461], [0.432, 7.95, 17.727], [10.762, 2.156, 22.412], [3.036, 0.394, 20.653], [9.791, 5.531, 18.634], [5.567, 7.386, 20.459], [8.289, 7.399, 20.663], [3.813, 0.486, 13.674], [4.071, 1.571, 15.334], [6.123, 7.942, 16.489], [5.56, 3.891, 20.451], [2.706, 2.148, 22.463], [1.999, -0.203, 17.126], [5.527, 7.526, 18.288], [2.828, 4.265, 14.502], [3.072, 1.866, 17.309], [0.319, 7.41, 20.468], [8.544, 4.593, 15.999], [8.283, 3.9, 20.651], [4.151, 5.643, 20.934], [7.954, 2.145, 22.462], [9.401, 5.649, 20.947], [1.563, 3.898, 22.041], [2.824, 6.029, 15.709], [5.566, 0.388, 20.456], [8.36, 2.19, 14.758], [5.516, 5.637, 22.413], [6.859, 6.04, 15.751], [4.702, 2.631, 13.044], [2.185, 8.576, 18.242], [6.237, 0.405, 18.499], [5.512, 2.144, 22.41], [2.165, 10.254, 14.527], [6.425, 7.353, 14.126], [1.569, 7.399, 22.051], [1.563, 0.398, 22.046], [8.614, 7.225, 15.824], [4.152, 9.144, 20.94], [7.958, 5.642, 22.472], [9.396, 2.149, 20.938], [6.205, 3.304, 16.48], [10.768, 9.157, 22.432], [4.147, 2.145, 20.933], [4.146, 9.156, 18.82], [7.029, 2.289, 18.655], [3.787, 3.689, 16.953], [4.879, 3.615, 14.97], [1.022, 6.889, 15.184], [6.809, 3.893, 22.039], [8.009, 2.43, 16.83], [9.405, 9.149, 20.952], [3.037, 7.397, 20.656], [5.44, 4.035, 18.276], [10.426, 4.18, 14.317], [4.36, 5.651, 18.897], [1.31, 3.232, 14.528], [4.821, 5.554, 15.602], [9.604, 2.518, 18.049], [7.765, 9.242, 15.131], [6.596, 5.685, 17.794], [0.764, 4.552, 11.642], [0.962, 8.396, 13.545], [8.457, 3.861, 14.199], [6.655, 4.48, 14.219], [3.518, 7.419, 14.265], [7.279, 0.514, 16.714]]}, "notes_on_the_results": {"known_limit": "Where our DFT code holds a lanthanide's 4f shell in the core, it uses pslibrary's PAW files with an added f projector. That projector was set by agreement with VASP, so a repeat in VASP isn't wholly independent. "}, "run_times": ["melt and quench of 2 cells with the learned potential PET-MAD, 64 runs (155 atoms): 2,982 to 7,378 s each on 4 vCPUs (AMD EPYC, Intel Xeon).", "r²SCAN relaxation in our DFT code, 128 runs (155 atoms): 131 to 1,157 s each on 16 vCPUs (AMD EPYC, Intel Xeon).", "HSE06 single point in our DFT code, 4 runs (155 atoms): 582 to 663 s each on 16 vCPUs (AMD EPYC)."]}